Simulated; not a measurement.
{"formula": "Ba3Ir2O9", "space_group": "R-3c", "property": "altermagnetism and spin splitting", "method": {"name": "r²SCAN", "program": "dft", "known_error": "Its classing of a given order agreed with a second analysis for all 137 antiferromagnets in our tests, so it is as sure as the calculated order and structure."}, "notes": ["The values leave out spin–orbit coupling.", "The remaining notes are on the crystal's structure and ground state.", "With spin–orbit coupling a gap in r²SCAN is usually too narrow, so it needn't be nearer the real one than the gap without.", "The magnetic orders were compared without spin–orbit coupling, which is strong on Ir, and can change which is lowest.", "r²SCAN can choose the wrong magnetic order, or give one to a crystal that really has none."], "caution": "The crystal's structure or ground state is in some doubt; see the notes after the results.", "values": {"is_altermagnet": false, "largest_spin_moment_within_a_sphere_μB": 0.95, "best_other_order_less_best_altermagnet_meV_per_magnetic_atom": -43}, "structure": {"cell": {"a": 10.042, "c": 14.026}, "sites": [["Ba", "18e", 0.3361, 0, 0.25], ["Ir", "12c", 0, 0, 0.1498], ["O", "18e", 0.852, 0, 0.25], ["O", "36f", 0.0013, 0.1634, 0.4127]], "relaxed_in": "r²SCAN", "starting_structure": "a calculated one from the Alexandria database"}, "ground_state": {"method": "r²SCAN", "program": "dft", "energy_above_hull_meV_per_atom": 0, "magnetic_order": "antiferromagnetic"}, "notes_on_the_results": {"notes": ["In the calculated order, spins are opposed in all of the Ir–Ir pairs at 2.81 Å. The real crystal's pattern can be another.", "It isn't an altermagnet, since an inversion takes one spin's atoms to the other's, which makes the two spins' bands the same at every k-point. Of the orders that were searched, the best altermagnet lies 43 meV per Ir higher. That compares the best order of each sort on the structure and k-points of the search's rougher runs, and so leaves out what each gains by relaxing.", "The remaining notes are on the crystal's structure and ground state.", "Without a U, the gap in r²SCAN of a compound with moments on an open d shell can be several times too narrow."]}}